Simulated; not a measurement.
{"formula": "NiGaAs", "space_group": "F-43m", "property": "relaxed structure and formation energy", "method": {"name": "r²SCAN", "program": "dft", "known_error": "On compounds other than oxides and halides in our tests, it missed measured formation enthalpies by 0.06 eV per atom and volumes by 1.6% on average. Its competing phases and elements may have used any of our builds. Put on one zero, their energies agreed within 0.13 meV per atom in nine of ten, but about one magnetic run in fifty ended in another state."}, "notes": ["A learned potential took the relaxation's first steps, and DFT finished it. No distortion of lower symmetry was looked for, except any that an order of spins or orbitals brings, so the crystal may be unstable against one.", "The hull is built from a list of measured and predicted phases of these elements, in the same method. Most of those were relaxed by a learned potential and then loosely by DFT, which in a few left the potential's cell as it was.", "In our tests the cohesive energies of 22 transition metals missed by 0.4 eV per atom on average, and a compound carries its elements' errors in proportion.", "The states at the Fermi level are averaged over about 0.1 eV.", "Our list of phases has no other structure of this formula, so none was compared."], "structure": {"cell": {"a": 5.681}, "sites": [["Ni", "4a", 0, 0, 0], ["Ga", "4c", 0.25, 0.25, 0.25], ["As", "4d", 0.75, 0.75, 0.75]], "relaxed_in": "r²SCAN", "before_relaxation": {"source": "a calculated one from the Open Quantum Materials Database", "space_group": "F-43m", "cell": {"a": 5.753}, "sites": [["Ni", "4a", 0, 0, 0], ["Ga", "4c", 0.25, 0.25, 0.25], ["As", "4d", 0.75, 0.75, 0.75]]}}, "values": {"formation_energy_eV_per_atom": -0.274, "energy_above_hull_meV_per_atom": 117, "cohesive_energy_eV_per_atom": 3.73, "band_gap_eV": 0.0, "states_at_fermi_level_per_eV_per_atom": 0.31, "unenhanced_sommerfeld_coefficient_mJ_per_K2_per_mol_of_atoms": 0.73, "density_g_per_cm3": 7.37, "volume_Å3_per_atom": 15.28, "magnetic_order": "none", "dimensions_of_bonding": 3, "is_polar": false, "nearest_neighbours_Å": {"Ni–As": 2.46, "Ni–Ga": 2.46}, "neighbours": {"Ni": "4 Ga at 2.46 Å and 4 As at 2.46 Å [NiAs₄ tetrahedron]", "Ga": "4 Ni at 2.46 Å and 6 As at 2.84 Å", "As": "4 Ni at 2.46 Å and 6 Ga at 2.84 Å"}, "lowest_mixture_of_other_formulas": [{"formula": "GaAs", "space_group": "F-43m", "share_of_atoms": 0.386, "formation_energy_eV_per_atom": -0.454, "structure_is_from": "the Materials Project"}, {"formula": "Ni11As8", "space_group": "P4_12_12", "share_of_atoms": 0.333, "formation_energy_eV_per_atom": -0.309, "structure_is_from": "the Materials Project"}, {"formula": "NiGa", "space_group": "P6/mmm", "share_of_atoms": 0.281, "formation_energy_eV_per_atom": -0.402, "structure_is_by_analogy": true}], "energy_above_that_mixture_meV_per_atom": 117}, "notes_on_the_results": {"notes": ["Through its 4 As, Ni shares faces with 4 Ga, and corners with 12 Ni (Ni–As–Ni 109°) and 12 Ga. Through its 6 As, Ga shares faces with 4 Ni, edges with 12 Ga, and corners with 12 Ni and 6 Ga (Ga–As–Ga 180°).", "The formation energy is relative to ferromagnetic fcc Ni, α-Ga and black As (not its usual form).", "The NiGa in the mixture lies 41 meV per atom below a measured form, which is in space group Pm-3m (COD 1523760).", "No lower state came from starting with parallel spins."]}, "run_times": {"relaxation_and_ground_state": ["The learned potential PET-OMat, first guess at the structure, which DFT may not use (3 atoms): 9 s on 4 vCPUs (AMD EPYC).", "r²SCAN single point, 4 runs (3 atoms): from 4 s (6×6×6 k-mesh, spin-polarised) to 6 s (9×9×9 k-mesh, light settings) on 4 vCPUs (AMD EPYC), summing to 19 s.", "r²SCAN relaxation, 2 runs (3 atoms): 5 s (9×9×9 k-mesh, 5 steps) and 17 s (17×17×17 k-mesh, 4 steps) on 4 vCPUs (AMD EPYC).", "r²SCAN single point with band energies (3 atoms, 1,024 k-points, bands at 145 k-points): 7 s on 4 vCPUs (AMD EPYC).", "Together these used 3.8 vCPU-minutes."]}}